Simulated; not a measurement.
{"material": "amorphous B₃₇Si₃₇Al₂₆ oxide", "family": "silicate glasses and oxynitrides", "design": {"base": "Al", "second": "B", "second_percent": 37, "third": "Si", "third_percent": 37, "fourth": null, "fourth_percent": 0, "nitrogen": 0}, "nominal_atomic_percent": {"Al": 9.68, "B": 13.78, "O": 62.76, "Si": 13.78}, "method": "One cell of this glass, which learned potentials quenched from the melt and DFT then relaxed. One cell's values scatter about the glass's. Springs kept the hot anions from pairing. So fast a quench leaves more disorder than a real glass has, and the composition may really crystallise or unmix. VASP then calculated the cells in r²SCAN+rVV10 at one k-point, without spin. A learned potential proposes how the ions follow a strain or a field, and directions in which it slides are pinned. That can leave one cell's modulus a fifth too high. The moduli are Voigt's averages, an upper bound. Neighbours are counted within 1.32 times the cation's usual distance to its three nearest anions, and their means are over the cations. The mean bond length averages each kind of bond's median. The formation energy is from the elements' crystals and molecules, with no correction. The electrons' responses are plain r²SCAN's. The spectrum is of independent electrons on a finer mesh, with the empty bands raised by HSE06's shift. Tauc's line is fitted where α is 30,000 to 200,000 per cm, and no gap is given where it ends well below the cells' lowest transitions. The index is at 633 nm, from ε∞ in a finite field, with that spectrum's dispersion.", "check_against_measurements": {"summary": "Against measurements on dense films and bulk glasses of oxides and oxynitrides, this method's mean error, and its root-mean-square error in a change, were: density 1% low and 5% (45 cases); Young's modulus 18% low and 21% (29 cases); index 1% high and 3% (34 cases); dielectric constant κ 3% low and 37% (76 cases); Tauc gap 13% low and 23% (31 cases, and 1 with no value). Over amorphous materials of all sorts, they were 1% high and 2% for 50 bond lengths, and 1% high and 13% for 53 coordination numbers. No formation energy or thermal conductivity was compared.", "properties": {"density": {"bar": "met", "least_change_taken_as_resolved": "12%"}, "Young's modulus": {"bar": "missed, with an error in a change of 21% (23% among films), against a bar of 11% and 64% for predicting no change", "least_change_taken_as_resolved": "26%"}, "refractive index": {"bar": "missed, with an error in a change of 4.1% among films, against a bar of 3.5% and 19% for predicting no change", "least_change_taken_as_resolved": "7%"}, "dielectric constant κ": {"bar": "missed, with an error in a change of 37% (45% among films), against a bar of 15% and 90% for predicting no change", "least_change_taken_as_resolved": "57%"}, "Tauc gap": {"bar": "missed, with an error in a change of 23%, against a bar of 9% and 39% for predicting no change", "least_change_taken_as_resolved": "26%"}, "mean bond length": {"bar": "missed, with an error in a change of 2.7% among films, against a bar of 2% and 22% for predicting no change", "least_change_taken_as_resolved": "4%"}, "mean coordination number": {"bar": "missed, with an error in a change of 13% (15% among films), against a bar of 10% and 69% for predicting no change", "least_change_taken_as_resolved": "17%"}}}, "atoms_in_the_cell": {"Al": 10, "B": 14, "O": 64, "Si": 14}, "density_g_per_cm3": 2.051, "youngs_modulus_gpa": 43.521, "mean_coordination": 3.658, "mean_bond_length_angstrom": 1.574, "formation_energy_ev_per_atom": -2.855, "static_dielectric_constant": 4.041, "refractive_index": 1.46, "tauc_gap_ev": 7.159, "bulk_modulus_gpa": 26.81, "shear_modulus_gpa": 17.699, "electronic_dielectric_constant": 2.109, "hse06_gap_between_levels_at_gamma_ev": 6.129, "failures": [], "structure_from_the_learned_potential": {"cubic_cell_side_angstrom": 11.408, "positions_angstrom": {"Al": [[8.711, 9.955, 6.355], [9.984, 0.058, 9.268], [8.294, 4.67, 3.654], [0.501, 9.241, 10.826], [8.727, 3.945, 7.053], [4.619, 10.548, 2.895], [10.75, 9.132, 2.028], [4.43, 9.131, 10.42], [1.566, 10.467, 3.732], [6.668, 0.506, 5.016]], "B": [[2.069, 3.611, 2.018], [4.083, 3.838, 7.273], [11.153, 8.525, 6.694], [0.618, 7.538, 8.747], [7.163, 5.666, 5.524], [10.932, 0.381, 2.41], [4.98, 8.625, 7.945], [6.472, 2.52, 2.81], [11.296, 2.606, 1.61], [1.874, 6.033, 2.062], [6.361, 7.134, 3.496], [1.74, 3.425, 6.589], [5.274, 1.618, 7.327], [0.452, 7.979, 4.592]], "O": [[9.477, 11.231, 7.523], [11.285, 8.492, 8.052], [2.888, 2.742, 1.394], [1.899, 2.219, 5.978], [4.712, 2.744, 6.756], [0.299, 10.81, 9.886], [1.336, 1.888, 9.853], [1.022, 9.203, 1.154], [1.09, 7.9, 9.951], [11.201, 2.977, 0.3], [7.26, 9.191, 5.919], [9.785, 5.109, 3.038], [6.589, 6.072, 9.312], [0.515, 3.916, 6.882], [9.191, 2.398, 6.519], [4.744, 8.879, 6.612], [6.307, 8.5, 8.394], [5.89, 8.03, 11.029], [6.578, 7.218, 2.163], [2.054, 11.094, 5.249], [10.31, 8.993, 0.102], [9.985, 8.875, 6.109], [10.189, 1.741, 9.503], [4.887, 1.289, 8.601], [9.914, 7.659, 2.384], [8.458, 0.084, 5.341], [8.139, 4.699, 5.481], [4.064, 0.594, 2.25], [2.997, 9.67, 2.909], [11.076, 0.749, 5.63], [2.556, 4.88, 2.259], [10.461, 1.638, 2.078], [10.112, 10.715, 2.29], [5.508, 10.497, 4.516], [7.047, 6.089, 4.161], [2.947, 11.27, 9.713], [8.802, 10.564, 10.094], [2.813, 4.178, 6.957], [5.504, 9.573, 1.811], [5.311, 10.612, 10.293], [4.731, 4.737, 8.076], [8.328, 7.968, 10.025], [6.126, 0.867, 6.607], [6.458, 6.03, 6.592], [9.811, 5.129, 7.646], [7.879, 9.188, 0.854], [1.234, 0.334, 7.684], [2.598, 7.2, 2.156], [0.813, 8.217, 5.894], [6.448, 1.43, 3.62], [4.005, 8.515, 8.851], [0.477, 9.025, 3.676], [0.81, 3.248, 2.395], [0.836, 0.249, 2.755], [0.538, 6.061, 1.771], [0.098, 6.722, 4.243], [0.019, 4.128, 9.457], [3.324, 8.935, 0.276], [5.588, 7.942, 4.249], [4.454, 1.561, 11.16], [7.269, 3.9, 7.967], [7.425, 3.462, 2.939], [5.532, 2.725, 1.833], [0.759, 6.288, 8.215]], "Si": [[4.246, 1.88, 1.329], [1.51, 0.404, 9.265], [6.816, 7.614, 9.644], [2.529, 8.711, 1.614], [1.242, 0.749, 6.108], [11.343, 4.916, 8.048], [6.283, 5.131, 8.034], [9.601, 0.926, 6.239], [4.47, 0.515, 9.948], [10.739, 6.366, 2.826], [11.332, 2.686, 10.143], [6.464, 8.525, 1.168], [5.771, 9.094, 5.393], [8.819, 9.232, 10.951]]}}, "structure_relaxed_by_dft": {"cubic_cell_side_angstrom": 11.417, "positions_angstrom": {"Al": [[8.712, 9.959, 6.356], [9.989, 0.053, 9.261], [8.305, 4.67, 3.66], [0.505, 9.253, 10.836], [8.743, 3.943, 7.053], [4.623, 10.552, 2.896], [10.766, 9.143, 2.025], [4.429, 9.141, 10.425], [1.574, 10.487, 3.725], [6.671, 0.493, 5.012]], "B": [[2.064, 3.617, 2.015], [4.092, 3.837, 7.285], [11.167, 8.539, 6.712], [0.629, 7.544, 8.768], [7.187, 5.666, 5.529], [10.928, 0.387, 2.416], [4.967, 8.64, 7.943], [6.47, 2.527, 2.814], [11.295, 2.611, 1.624], [1.879, 6.047, 2.056], [6.385, 7.138, 3.499], [1.733, 3.425, 6.603], [5.284, 1.605, 7.333], [0.459, 7.998, 4.599]], "O": [[9.477, 11.234, 7.527], [11.304, 8.502, 8.073], [2.869, 2.722, 1.41], [1.881, 2.22, 5.981], [4.719, 2.735, 6.774], [0.297, 10.819, 9.895], [1.336, 1.885, 9.855], [1.022, 9.212, 1.154], [1.11, 7.911, 9.971], [11.213, 2.949, 0.302], [7.265, 9.193, 5.917], [9.792, 5.118, 3.043], [6.605, 6.088, 9.31], [0.507, 3.925, 6.892], [9.209, 2.394, 6.528], [4.738, 8.888, 6.605], [6.297, 8.51, 8.398], [5.895, 8.042, 11.034], [6.597, 7.225, 2.162], [2.057, 11.104, 5.247], [10.325, 8.993, 0.101], [9.994, 8.887, 6.133], [10.204, 1.734, 9.5], [4.904, 1.282, 8.612], [9.924, 7.679, 2.397], [8.463, 0.078, 5.344], [8.154, 4.684, 5.483], [4.073, 0.585, 2.246], [2.998, 9.685, 2.907], [11.082, 0.73, 5.636], [2.56, 4.889, 2.232], [10.45, 1.653, 2.112], [10.115, 10.722, 2.287], [5.51, 10.498, 4.512], [7.086, 6.101, 4.164], [2.953, 11.28, 9.714], [8.818, 10.579, 10.112], [2.81, 4.164, 6.995], [5.51, 9.569, 1.825], [5.317, 10.618, 10.306], [4.751, 4.745, 8.071], [8.337, 7.988, 10.022], [6.128, 0.847, 6.602], [6.488, 6.038, 6.598], [9.814, 5.14, 7.646], [7.887, 9.192, 0.852], [1.231, 0.333, 7.689], [2.602, 7.216, 2.154], [0.817, 8.239, 5.905], [6.463, 1.434, 3.629], [3.991, 8.543, 8.854], [0.486, 9.044, 3.677], [0.798, 3.27, 2.398], [0.831, 0.254, 2.75], [0.539, 6.084, 1.778], [0.095, 6.741, 4.249], [0.007, 4.128, 9.464], [3.331, 8.958, 0.278], [5.6, 7.932, 4.258], [4.446, 1.56, 11.17], [7.288, 3.901, 7.97], [7.419, 3.478, 2.942], [5.515, 2.73, 1.845], [0.754, 6.293, 8.234]], "Si": [[4.238, 1.88, 1.33], [1.511, 0.398, 9.27], [6.823, 7.63, 9.647], [2.534, 8.727, 1.614], [1.24, 0.745, 6.112], [11.345, 4.924, 8.058], [6.304, 5.136, 8.038], [9.606, 0.919, 6.242], [4.477, 0.514, 9.956], [10.745, 6.377, 2.831], [11.343, 2.684, 10.15], [6.469, 8.529, 1.165], [5.773, 9.095, 5.391], [8.832, 9.241, 10.963]]}}, "run_times": ["melt and quench on the learned potential PET-MAD-S 1.6 (with VASP's single points, to correct its pressure), 3 runs (102 atoms): 4,499 to 5,920 s each on 4 vCPUs (AMD EPYC).", "r²SCAN+rVV10 relaxation in VASP, 6 runs (102 atoms): 246 to 776 s each on 16 vCPUs (AMD EPYC, Intel Xeon).", "r²SCAN response to a field in VASP, 4 runs (102 atoms): 860 to 1,469 s each on 16 vCPUs (AMD EPYC, Intel Xeon).", "r²SCAN response to a field in VASP (again, by damped steps, as the Born charges had missed their sum rule), 4 runs (102 atoms): 928 to 3,683 s each on 16 vCPUs (AMD EPYC, Intel Xeon).", "r²SCAN+rVV10 force constants in VASP, 4 runs (102 atoms): 426 to 794 s each on 16 vCPUs (AMD EPYC, Intel Xeon).", "r²SCAN+rVV10 elastic constants in VASP, 6 runs (102 atoms): 707 to 1,295 s each on 16 vCPUs (AMD EPYC, Intel Xeon).", "HSE06 levels in VASP, 4 runs (102 atoms): 101 to 145 s each on 16 vCPUs (AMD EPYC).", "r²SCAN optical spectrum in VASP, 4 runs (102 atoms): 341 to 647 s each on 16 vCPUs (AMD EPYC, Intel Xeon).", "melt and quench on the learned potential PET-MAD-S 1.6, 3 runs (102 atoms): 2,916 to 6,265 s each on 4 vCPUs (AMD EPYC, Intel Xeon)."]}